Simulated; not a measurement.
{"formula": "Ca2Bi", "space_group": "I4/mmm", "property": "surface energy and band edges", "of": {"face": "(1 0 1)", "termination": "half a plane of Ca, with Ca at 0.81 Å and Bi at 1.68 Å beneath it as cut"}, "method": {"name": "r²SCAN+rVV10 on a slab, with HSE06 for the band edges that are marked so", "program": "dft", "known_error": "In our tests on ten faces, ionisation energies were on average 0.4 eV off in HSE06 and 0.8 in r²SCAN, and up to 1.1 and 1.7 too low (MgO), and seven faces' affinities 0.3 and 0.4 eV off on average, and up to 0.9 and 1.2; the surface energy is untested."}, "notes": ["The cut leaves half of one plane on each side, and a face that ends in a whole plane can have very different values.", "The cut breaks 14.2 Ca–Bi (3.33 to 3.46 Å) bonds per nm², besides 14.2 Ca–Ca (3.40 to 3.80 Å) contacts, for the two new faces together.", "The slab is bare and stoichiometric. A learned potential (PET-OMat) chose its cut and starting positions, from which r²SCAN+rVV10 relaxed it, with its middle held. A reconstruction may have been missed.", "The remaining notes are on the crystal's structure and ground state.", "Without spin–orbit coupling, the gap in r²SCAN+rVV10 of a compound of Pb, Bi or Po can be far wider than the real one, as it is in PbTe and Bi₂Te₃."], "values": {"surface_energy_J_per_m2": 0.74, "ionisation_energy_eV": 2.75, "electron_affinity_eV": 2.62, "ionisation_energy_hse06_eV": 2.85, "electron_affinity_hse06_eV": 2.39, "tensile_surface_stress_averaged_over_directions_N_per_m": 0.2, "outer_atoms_move_out_from_slab_middle_A": {"Ca": 0.23}}, "structure": {"cell": {"a": 4.811, "c": 16.891}, "sites": [["Ca", "4c", 0, 0.5, 0], ["Ca", "4e", 0, 0, 0.1741], ["Bi", "4e", 0, 0, 0.3635]], "relaxed_in": "r²SCAN+rVV10", "starting_structure": "a calculated one from the Materials Project", "slab": {"atoms": 60, "thickness_A": 23.1, "surface_cell": {"a": 4.81, "b": 17.56, "gamma": 90.0}}}, "ground_state": {"method": "r²SCAN+rVV10", "program": "dft", "energy_above_hull_meV_per_atom": 0, "magnetic_order": "none"}, "notes_on_the_results": {"notes": ["The values leave out spin–orbit coupling, which takes the crystal's gap from 0.13 to 0.12 eV, and can move both band edges.", "Another cut of this face gives 0.74 J/m², as the mean of its two sides."]}, "run_times": {"this_property": ["The learned potential PET-OMat, first guess at the structure, which DFT may not use (6 atoms): 11 s on 4 vCPUs (AMD EPYC).", "The learned potential PET-OMat, screening and relaxations of candidate slabs, 3 runs (at most 128 atoms): from 37 s (1 face) to 2.2 min (12 faces) on 16 vCPUs (AMD EPYC), summing to 3.5 min.", "r²SCAN+rVV10 relaxation in a fixed cell, 8 runs (cell with vacuum): from 9 s (12 atoms, 25 k-points, 4 steps) to 74 s (60 atoms, 10 k-points, 4 steps) on 16 vCPUs (AMD EPYC), summing to 6.1 min.", "r²SCAN+rVV10 single point, 8 runs: from 11 s (6 atoms, 250 k-points) to 32 s (18 atoms, 36 k-points, cell with vacuum) on 4 vCPUs (AMD EPYC), summing to 2.7 min.", "r²SCAN+rVV10 single point, 9 runs (cell with vacuum): from 19 s (36 atoms, 4 k-points) to 69 s (60 atoms, 12 k-points) on 16 vCPUs (AMD EPYC), summing to 6.5 min.", "r²SCAN+rVV10 single point with band energies, 4 runs (cell with vacuum): from 16 s (18 atoms, 36 k-points, bands at 17 k-points) to 2.4 min (42 atoms, 25 k-points, bands at 15 k-points) on 16 vCPUs (AMD EPYC), summing to 6.3 min.", "r²SCAN+rVV10 single point with band energies, 2 runs (6 atoms, bands at 1 k-point): 8 s (72 k-points) and 9 s (147 k-points) on 4 vCPUs (AMD EPYC).", "HSE06 single point with band energies, 2 runs (6 atoms, 72 k-points): 21 s (bands at 3 k-points) and 26 s (bands at 2 k-points) on 16 vCPUs (AMD EPYC).", "HSE06 single point, 4 runs (cell with vacuum): from 1.9 min (12 atoms, 16 k-points) to 61 min (36 atoms, 4 k-points) on 16 vCPUs (AMD EPYC), summing to 1.9 h.", "Together these used 37 vCPU-hours.", "These runs were for 4 cuts of its faces together."]}}